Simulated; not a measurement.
{"material": "amorphous In₅₅Zn₃₅Al₁₀ oxide", "nominal_atomic_percent": {"Al": 4.3, "In": 23.66, "O": 56.99, "Zn": 15.05}, "how_its_cells_were_made": "The learned potential PET-MAD-S 1.6 cooled 6 melts of about 100 atoms (starting temperature 3100 to 3500 K) at 67 to 78 K/ps, with its pressure corrected to DFT's, to 45% of their starting temperature, and then to 300 K in a few ps. VASP, in r²SCAN+rVV10 without spin, then relaxed each glass's atoms and volume at 0 K. Springs kept the hot anions from pairing. So fast a quench leaves more disorder than a real glass has, and the composition may really crystallise or unmix.", "cell": "Number 3 of 6. One cell's values scatter about the glass's.", "atoms_in_the_cell": {"Al": 4, "In": 24, "O": 57, "Zn": 15}, "structure": {"method": "A learned potential's quench, last relaxed in r²SCAN+rVV10 by our DFT code.", "cubic_cell_side_angstrom": 10.82, "positions_angstrom": {"Al": [[4.77, 3.39, 5.92], [9.76, 2.17, 2.44], [0.63, 8.06, 2.84], [4.21, 10.28, 8.81]], "In": [[0.24, 3.6, 4.95], [7.15, 2.08, 1.34], [3.48, 7.34, 8.09], [7.51, 10.49, 9.42], [5.76, 5.33, 7.91], [2.14, 1.58, 10.71], [2.32, 3.78, 7.97], [3.42, 9.03, 5.22], [0.56, 6.69, 5.93], [4.17, 4.61, 0.22], [3.99, 2.79, 2.94], [8.66, 7.49, 7.91], [0.47, 6.39, 9.43], [8.74, 7.49, 0.98], [7.92, 4.48, 10.06], [5.54, 7.65, 10.73], [10.09, 1.67, 8.14], [8.78, 8.67, 4.5], [0.66, 9.6, 8.48], [2.1, 1.03, 6.68], [1.53, 0.08, 3.18], [1.03, 5.14, 2.07], [3.62, 7.45, 2.51], [5.18, 2.1, 9.12]], "O": [[1.47, 5.51, 4.31], [3.35, 3.17, 9.79], [0.29, 1.93, 0.99], [1.79, 2.97, 6.06], [9.77, 5.24, 5.56], [9.64, 0.01, 9.39], [4.22, 4.16, 4.43], [6.49, 3.95, 6.35], [10.82, 1.42, 3.79], [7.89, 5.6, 8.21], [10.35, 3.89, 2.99], [4.01, 0.54, 10.21], [5.33, 9.79, 5.41], [5.55, 3.47, 1.6], [5.52, 2.01, 4.74], [7.78, 7.47, 5.82], [3.01, 1.11, 1.99], [2.82, 10.13, 7.72], [7.24, 5.33, 3.78], [1.32, 10.39, 10.39], [7.71, 9.25, 7.86], [10.63, 7.9, 7.5], [7.2, 9.02, 0.12], [4.78, 8.69, 9.09], [10.15, 6.69, 2.38], [2.75, 0.23, 4.89], [0.63, 4.9, 10.82], [7.26, 6.11, 0.42], [9.41, 3.47, 8.94], [9.5, 2.55, 6.27], [4.41, 6.12, 9.54], [7.87, 8.37, 2.68], [4.04, 8.88, 1.01], [4.14, 2.15, 7.11], [8.2, 10.58, 4.94], [10.76, 8.18, 4.51], [4.49, 7.17, 4.33], [8.68, 3.49, 0.92], [9.59, 7.45, 9.94], [2.28, 8.83, 3.46], [2.78, 4.05, 1.73], [6.89, 1.46, 10.19], [2.53, 7.46, 6.26], [1.12, 5.43, 7.73], [6.06, 0.43, 2.23], [0.14, 0.15, 6.84], [1.3, 1.99, 8.69], [1.87, 7.93, 9.39], [4.87, 6.24, 1.42], [5.66, 0.25, 8.1], [5.97, 3.98, 9.51], [0.24, 9.6, 2.01], [8.87, 0.69, 1.59], [5.36, 7.09, 6.91], [3.93, 4.74, 6.94], [8.08, 2.32, 3.38], [1.74, 7.17, 1.61]], "Zn": [[8.71, 4.25, 6.96], [3.28, 5.72, 5.14], [6.32, 8.8, 6.67], [5.16, 0.68, 6.21], [10.4, 3.33, 10.68], [6.84, 0.71, 4.05], [7.56, 10.05, 1.82], [6.23, 6.59, 4.99], [9.18, 5.5, 3.64], [4.47, 10.74, 1.27], [6.44, 5.26, 2.06], [9.73, 0.79, 5.32], [2.13, 8.78, 0.32], [10.38, 0.0, 0.5], [7.17, 3.49, 4.56]]}}, "density": {"method": "The volume that VASP's r²SCAN+rVV10 gave after the learned potential's quench.", "known_error": "It was 4% from the measured density (root mean square) in 45 oxide glasses and dense films.", "g_per_cm3": 6.23}, "thermal_conductivity": {"method": "Calculated by the harmonic theory of Allen and Feldman, in r²SCAN+rVV10 without spin, by our plane-wave PAW DFT code. That relaxed the cell's atoms again at its volume, to 0.003 eV/Å, and found its force constants by perturbation theory, at 500 eV and Γ. They were interpolated to 4×4×4 wavevectors, with the long-ranged forces of the Born charges. A mode's diffusivity sums its couplings to the others by the heat flux, and we gave that sum's delta function a Gaussian's standard deviation of 1 meV, which is four spacings of the lower half of the modes. The modes have Bose–Einstein statistics, and the structure is frozen at every temperature. Anharmonicity, the long free paths of sound waves, any electrons' heat and a film's interfaces are left out.", "known_error": "It usually reads low, and it failed its check on films. For about 55 bulk oxide glasses at room temperature, it gave a median 0.8 of the measured value, and 0.65 to 1.1 for eight in ten. About a quarter of those were measured as diffusivities, which we multiplied by our own heat capacities. For 19 oxide and nitride films the median was 0.8 too, but that range was 0.5 to 1.6, and it predicted the changes between one laboratory's films no better than assuming none. In–Zn and In–Ga–Zn oxides read 0.45 to 0.75, and no oxide of Hf or Zr could be checked. Other temperatures are nearly unchecked, and the cold values can be much lower still, as Si₃N₄'s was at 100 K.", "at_300_k_w_per_m_k": 0.76, "along_x_y_and_z_at_300_k_w_per_m_k": [0.724, 0.771, 0.784], "by_temperature_w_per_m_k": {"100 K": 0.438, "150 K": 0.567, "200 K": 0.657, "250 K": 0.718, "300 K": 0.76, "400 K": 0.81, "500 K": 0.837, "600 K": 0.853}}, "dielectric_response": {"method": "Perturbation theory in r²SCAN+rVV10 by our DFT code, on a shifted 2×2×2 mesh, with the ions' part from the harmonic modes at Γ. One soft mode can dominate that part in a cell.", "known_error": "These weren't themselves checked against measurements. In 356 oxide cells both constants were a median 2% above those of a method in VASP, whose static constant erred by about 25% against measured oxides. That one was 1.6 to 1.8 times too high for five of nine films with much La or Zr, and only 0.4 to 0.6 of the four highest measured constants, those of Nb₂O₅, SrTa₂O₆, LaLuO₃ and a bismuth borate.", "electronic_dielectric_constant": 4.29, "static_dielectric_constant": 16.0, "mean_born_charges_e": {"Al": 2.86, "In": 3.19, "O": -2.11, "Zn": 2.14}}, "run_times": ["r²SCAN+rVV10 relaxation, perturbation theory with a field and Allen–Feldman sums in our DFT code (100 atoms): 583 s on 16 vCPUs (AMD EPYC)."]}